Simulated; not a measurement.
{"formula": "FeRhPtZn", "space_group": "F-43m", "property": "orbital make-up of the electronic states", "method": {"name": "r²SCAN, with Löwdin's projections of the states", "program": "our DFT code", "known_error": "In our tests on 61 crystals, our DFT code and VASP agreed within 0.05 eV on a centre and 1 point on a share nine times in ten, but another choice of orbitals often changes a share by 10 to 60% of itself, and typically moves a centre by 0.1 eV, or by 0.3 for an early metal's d and 0.7 for a metal's p."}, "notes": ["Our DFT code projects the states on free atoms' orbitals, made orthogonal by Löwdin's method, and our own script averages over energy, so counts and shares are approximate.", "A shell's centre is the mean energy of the middle 80% of its filled states, over all its element's atoms, and its marks are the means around their 10% and 90% points. Its count includes its share of the bonds, so a formally empty shell has one too.", "In our tests against measurement (in arXiv:1505.05245 and arXiv:2007.11150), r²SCAN put the d states of Zn and Cd 1.6 to 3.2 eV too high.", "Energies are from the Fermi level, and states are counted down to −12 eV, or −17 for Zn 3d. A shell may have gaps between its marks, so its centre is a mean and needn't be a level. Weight in a distant band can pull a mark far out, and the centre too.", "Densities of states are of both spins, and are converged to about 5%, except beside narrow peaks and in dips. Those at the Fermi level are averaged over about 0.1 eV, so beside a steep edge they take in its tail.", "The rest of the states lies in shells that aren't named, such as most elements' outer s, or in no orbital, as between the atoms. Most metals' empty p shells aren't projected on, so their neighbours' counts and shares take in part of that weight.", "These states are calculated without spin–orbit coupling, which would split Pt 5d.", "The remaining notes are on the crystal's structure and ground state.", "r²SCAN puts the magnetic metals Cr, Fe and Co too low in energy beside many of their compounds, so one that has been made can seem unstable, most of all where that element is among its competing phases.", "r²SCAN can give a metal moments that are too large, or that the real one lacks, and can choose the wrong order."], "caution": "The crystal's structure or ground state is in some doubt; see the notes after the results.", "values": {"filled_shells": {"Fe 3d": {"electrons_per_atom": 6.4, "centre_eV": -4.21, "lower_mark_eV": -6.0, "upper_mark_eV": -1.7}, "Rh 4d": {"electrons_per_atom": 8.6, "centre_eV": -2.92, "lower_mark_eV": -5.7, "upper_mark_eV": -1.4}, "Pt 5d": {"electrons_per_atom": 9.2, "centre_eV": -4.12, "lower_mark_eV": -6.4, "upper_mark_eV": -1.9}, "Zn 3d": {"electrons_per_atom": 10.0, "centre_eV": -7.62, "lower_mark_eV": -7.9, "upper_mark_eV": -6.3}}, "states_at_the_fermi_level_per_eV_per_atom": 0.83, "mean_states_per_eV_per_atom_in_ranges_from_the_fermi_level": {"−1.5 to 0 eV": 0.37, "−0.3 to 0 eV": 0.38, "0 to 0.3 eV": 0.9, "0 to 1.5 eV": 0.9}, "shares_at_the_fermi_level_percent": {"Fe 3d": 40, "Rh 4d": 30, "Pt 5d": 17, "the rest": 12}, "states_at_the_fermi_level_per_eV_per_atom_of_its_element": {"Fe 3d": 1.33, "Rh 4d": 0.99, "Pt 5d": 0.57, "Zn 3d": 0.007}}, "structure": {"cell": {"a": 6.028}, "sites": [["Fe", "4a", 0, 0, 0], ["Rh", "4c", 0.25, 0.25, 0.25], ["Pt", "4d", 0.75, 0.75, 0.75], ["Zn", "4b", 0.5, 0.5, 0.5]], "relaxed_in": "r²SCAN", "starting_structure": "a calculated one from the Alexandria database"}, "ground_state": {"method": "r²SCAN", "program": "our DFT code", "energy_above_hull_meV_per_atom": 17, "magnetic_order": "ferromagnetic"}, "repeats": [{"of": "the analysis of the shells", "report": ["Our own script projected VASP's r²SCAN states of our DFT code's structure on free atoms' orbitals, made orthogonal by Löwdin's method, so counts and shares are approximate.", "Filled states per atom, of the shells that this analysis covers, with their centre, and in brackets their mean energies around the 10% and the 90% mark: Fe 3d, 6.4 electrons at −4.22 eV (−5.96 to −1.74); Rh 4d, 8.6 electrons at −2.91 eV (−5.70 to −1.42); Pt 5d, 9.2 electrons at −4.12 eV (−6.43 to −1.95); Zn 3d, 10.0 electrons at −7.64 eV (−7.88 to −6.40).", "Energies are from the Fermi level, and states are counted down to −12 eV, or −17 for Zn 3d. A shell may have gaps between its marks, and a little weight in a distant band can pull either one far out."]}, {"of": "the analysis of the Fermi level", "report": ["Our own script projected VASP's r²SCAN states of our DFT code's structure on free atoms' orbitals, made orthogonal by Löwdin's method, so counts and shares are approximate.", "States at the Fermi level, per eV and per atom of each element: Fe 3d 1.339, Rh 4d 1.006, Pt 5d 0.581 and Zn 3d 0.007. So the states there are 40% Fe 3d, 30% Rh 4d, 17% Pt 5d and 12% in other orbitals.", "All the states, of both spins, per eV and atom: 0.835 at the Fermi level. Below it they average 0.376 over 0.3 eV and 0.369 over 1.5 eV, and above it 0.900 and 0.905.", "Within 1.5 eV of the Fermi level, and averaged over about 0.1 eV, that density is highest (1.42) at +1.05 eV, and stays above half of that from −0.03 to +1.28 eV. It is lowest (0.093) at −0.35 eV."]}], "notes_on_the_results": {"notes": ["Within 1.5 eV of the Fermi level the density of states, per eV and atom and averaged over about 0.1 eV, is highest (1.43) at +1.05 eV. It stays above half of that from −0.03 to +1.28 eV. Within 1.5 eV of the Fermi level it is lowest (0.093) at −0.35 eV.", "The remaining notes are on the crystal's structure and ground state.", "Spin–orbit coupling takes the ground state's density of states at the Fermi level from 0.83 to 0.65 per eV per atom. So large a change may come from a sharp peak, and is then unreliable."]}, "run_times": {"this_property": ["Our DFT code, r²SCAN single point with density of states (4 atoms, 10×10×10 k-mesh, 19×19×19 k-mesh for the density of states, spin-polarised): 43 s on 4 vCPUs (AMD EPYC)."]}}